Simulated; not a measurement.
{"step": "MoO2(HCl)N* → MoO2N* + HCl*", "face": "β-Mo₂N(001)", "about": "Part of a network of reactions for the thermal atomic layer deposition of Mo2N on itself. The slab was cut from the crystal at rev-vdW-DF2's lattice (a = 4.244, c = 7.987 Å), and is 10.3 Å thick, with its lowest 67% of atoms held and Mo and N outermost. In rev-vdW-DF2 it had the lowest surface energy of 12 endings with the film's own formula, of 8 low-index faces that aren't polar, each in its smallest cell. In rev-vdW-DF2's tests of this slab with Cl, CO and an adatom, a finer k-mesh than the energies' moved an energy of adsorption by up to 0.03 eV (1.3%), a wider cell (where the site was the same) by 0.01 eV (0.4%), and more held layers by 0.01 eV (0.6%), where the percentages are of those energies' mean size. In rev-vdW-DF2 3.5% of the bulk crystal's phonon modes are imaginary, down to 125i cm⁻¹, so it may distort, though this slab didn't. By that functional's static energies this ending would take up more N wherever the film is stable, so a lone fragment here binds to a face that would probably be partly covered. Vibrations are taken on a rigid slab, so by the reduced mass the stretch of a bond to one of its N, other than H's, can be a quarter or more too low. The film is taken to be this form of the crystal, though it may grow in another, or be amorphous.", "method": "Plane-wave PAW DFT in our DFT code. rev-vdW-DF2 made the structures and vibrations, from starts that learned potentials proposed, and r²SCAN+rVV10, optB88-vdW and RPBE are single points on those structures. optB88-vdW is close kin to rev-vdW-DF2, so their agreement shows little, and RPBE has no dispersion, so it binds large fragments too weakly. A star marks what is adsorbed. Each fragment is alone in its cell on a clean face, where a film that grows is crowded and rough. Energies are electronic, with no zero-point energy unless they say so. The slab is Mo72N36, with its lowest 72 atoms held, in a cell of 1.08 nm² by 27.5 Å, with a dipole correction. Its k-mesh is 2×2 shifted for structures and 3×3 shifted for energies, which are extrapolated from a Gaussian smearing of 0.2 eV. Each energy had a search for lower electronic states. rev-vdW-DF2's also tested for a magnet, and the other methods have spin only where it found one. Wavenumbers are with the slab held still, so by the reduced mass the stretch of a bond to one of its atoms is too low, by up to about half where that atom is much the lighter. Reactants and products are each at their lowest found, and apart, from runs that aren't among those timed here. Atoms count as bonded within 1.22 times the sum of their covalent radii plus 0.1 Å, and hollows of different stacking aren't told apart.", "search": "The learned potential PET-MAD began 36 scans and 80 guesses with the bonds half made, and refined the lowest, which it also tried at 24 other places. Another learned potential climbed from 32 copies of the lowest tops. DFT tried 2 of the lowest paths, and a lower one may exist. Moves between sites and conformers are taken to be faster than the step. One calculator jumped between all these structures, which is the likely cause of any warning on its trajectory's energy.", "known_errors": ["Against 15 barriers of small molecules on Ru, Rh, Ir and NiAl, derived from measurements (three are those of functionals that match molecular beams, one of them RPBE), the mean absolute error was 0.41 eV (46% of the mean size) in rev-vdW-DF2, 0.50 (55%) in r²SCAN+rVV10, 0.35 (39%) in optB88-vdW and 0.16 (18%) in RPBE. On average rev-vdW-DF2 put the 7 from the gas 0.56 eV (77%) too low, the 5 splittings on the surface 0.29 eV (31%) too low and the 3 recombinations 0.28 eV (22%) too high. In rev-vdW-DF2, 29 differences between them of over 0.2 eV (0.87 on average) were 58% off, and 86% had the right sign. So rev-vdW-DF2 missed our pass mark (0.2 eV and 25%, with differences under 50% off and 85% right in sign). RPBE met it. Trends between faces are barely tested. No measured case had a halogen, a precursor or a large ligand, or was on Mo or a silicide.", "In all 26 whole reactions that were checked against tabulated enthalpies (of metal halides, carbonyls and RuO₄), all four methods put the way from the gaseous precursor to the film too far uphill, by a mean 1.6 to 1.9 eV a molecule (47% to 57% of the mean size). Their spread doesn't show this error, and how it's shared among the steps is unknown.", "A random 162 steps were searched again on PET-MAD alone, about three times as hard and from another seed. In rev-vdW-DF2 its top was over 0.1 eV lower (about 14% of a typical barrier) in 24, and that much higher in 11. Only 10 of the lower ones were converged saddles that lead to the products, and those were at most 0.5 eV lower.", "As a test of the program alone, VASP made r²SCAN+rVV10 single points on the same structures for 1099 steps of smaller fragments without spin. Its barriers differed from our DFT code's by a mean 0.004 eV (0.6% of their mean size), and by at most 0.03."], "outcome": "On the lowest proposed path DFT couldn't converge this step's saddle, so the barrier is only an estimate, which may be too high or too low. The top is no stationary point: DFT relaxed it with its reacting coordinates held where PET-MAD's path was highest, and with springs on any other bond within the adsorbate that was about to part. ", "reaction_energy_eV": {"rev-vdW-DF2": -0.15, "r²SCAN+rVV10": -0.13, "optB88-vdW": -0.15, "RPBE": 0.09, "range": "0.24 eV, 185% of their mean size (0.02 eV without RPBE)", "signs": "differ, but only by RPBE's"}, "in_rev-vdW-DF2": {"apart": {"MoO2(HCl)N*": "Mo to 4 Mo; N to 2 Mo; O to 1 Mo (×2)", "MoO2N*": "Mo to 4 Mo; N to 2 Mo; O to 1 Mo (×2)", "HCl*": "Cl to 1 Mo"}, "at_the_top": {"bonds_to_the_slab_Å": {"Mo1–Mo(s)": [2.62, 2.69, 3.15, 3.2], "N4–Mo(s)": [2.09, 2.13], "O5–Mo(s)": [2.02], "O6–Mo(s)": [2.02]}, "own_bonds_Å": {"Cl2–H3": 1.3, "Mo1–N4": 1.84, "Mo1–O5": 1.86, "Mo1–O6": 1.86}, "bader_charge_e": -1.54, "bader_charges_e": {"Mo1": 1.68, "Cl2": -0.3, "H3": 0.31, "N4": -1.23, "O5": -1.0, "O6": -0.99}, "work_function_eV": {"clean": 4.15, "with_it": 4.48}, "d_band_centre_of_the_bonded_atoms_when_clean_eV": -0.3, "largest_move_of_a_slab_atom_Å": 0.25, "wavenumbers_cm-1": "15i 21 58 116 121 163 209 237 249 265 349 391 401 437 668 684 755 2719", "structure_Å": "Mo1 0.00 0.00 1.77; Cl2 -1.30 -0.05 4.69; H3 -2.18 0.00 3.73; N4 -1.80 0.00 1.37; O5 0.98 -1.58 1.85; O6 1.01 1.56 1.77; Mo(s) -2.09 -1.37 -0.23; Mo(s) 0.93 1.52 -0.25; Mo(s) -2.04 1.38 -0.19; Mo(s) 0.86 -1.54 -0.17"}}, "notes": ["Past the top further bonds part, to give MoO2N* + Cl* + H*, so the path doesn't end at the equation's products, and any backward rate follows only from detailed balance.", "In RPBE the top lies below the reactants or the products, so the barrier is only the rise to the higher of those."], "run_times": ["a search for a fragment's poses with the learned potential PET-MAD (114 atoms): 1,683 s on 16 vCPUs (AMD EPYC).", "a search for a step's saddles with the learned potential PET-MAD (114 atoms): 3,463 s on 16 vCPUs (AMD EPYC).", "rev-vdW-DF2 search for a saddle and its ends in our DFT code, with the learned potential PET-MAD choosing the steps, 2 runs (114 atoms): 4,071 to 5,438 s each on 16 vCPUs (AMD EPYC, Intel Xeon).", "rev-vdW-DF2 relaxation of a slab in our DFT code (108 atoms): 56 s on 16 vCPUs (AMD EPYC).", "rev-vdW-DF2 single point on a slab in our DFT code, with a search for lower electronic states, 3 runs (108 to 114 atoms): 31 to 1,487 s each on 16 vCPUs (AMD EPYC, Intel Xeon).", "r²SCAN+rVV10 single point on a slab in our DFT code, with a search for lower electronic states, 2 runs (108 to 114 atoms): 227 to 561 s each on 16 vCPUs (AMD EPYC, Intel Xeon).", "optB88-vdW single point on a slab in our DFT code, with a search for lower electronic states, 2 runs (108 to 114 atoms): 95 to 102 s each on 16 vCPUs (Intel Xeon).", "RPBE single point on a slab in our DFT code, with a search for lower electronic states, 2 runs (108 to 114 atoms): 101 to 122 s each on 16 vCPUs (Intel Xeon).", "searches for saddles and their ends with a learned potential, and not DFT (114 atoms): 36 s on one shared H100.", "rev-vdW-DF2 force constants of an adsorbate by finite differences in our DFT code (114 atoms): 2,286 s on 16 vCPUs (Intel Xeon)."]}